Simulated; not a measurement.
{"molecule": "GeCl(OEt)", "what": "The cross section and rate for the ionisation of chloro(ethoxo)germanium by electrons, with its polarisability, in the gas", "formula": "C2H5ClGeO", "ligands": {"OEt": "ethoxo"}, "about": "Each species is calculated as one molecule in vacuum, in its lowest form found. Molecules are chosen to fill series, and some have never been made.", "series": ["The ions of MCl(OEt), in the gas", "The ions of GeClX, in the gas", "The ions of GeClₙ(OEt), in the gas", "The ions of GeCl₂₋ₙ(OEt)ₙ, in the gas"], "method": {"structure": "The lowest form found of the neutral, a singlet, from starts that the learned potential OrbMol-v2 proposed. It was relaxed in ωB97X-D3(BJ), in PySCF.", "cross_section": "The binary-encounter-Bethe (BEB) model of Kim and Rudd (Phys. Rev. A 50, 3954), a formula with no fitted constant, on the binding and kinetic energies of Hartree–Fock orbitals from PySCF 2.15.1. Those are in def2-TZVP. The level with the largest share (94%) of the orbital that ωB97X-D3(BJ)'s ion lacks is moved to ωB97M-V's vertical ionisation energy, as is any that lies above that, and the others keep Hartree–Fock's energies, which are often too deep. The rates depend strongly on those levels, so they're rougher than the peak. It's the total over all the ions that a collision gives, but leaves out excitation followed by autoionisation. Orbitals of like energies are listed together. Atoms beyond Ne have that basis uncontracted, and SBKJC core potentials, after Huo and Kim (Chem. Phys. Lett. 319, 576). Ionisation from those cores is left out.", "on_G₀W₀'s_levels": "The same sum, on ωB97X-D3(BJ)'s orbitals in that basis, with their binding energies from PySCF's G₀W₀ (density-fitted, by analytic continuation), and with no level moved. Each estimates a band of the photoelectron spectrum, without spin–orbit coupling, though beyond about 20 eV a real band often breaks up into satellites. Levels that DFT puts deeper than 40 eV only keep DFT's energies, and are marked so. A level's make-up is Löwdin's, in the free atoms' orbitals.", "dipole_and_polarisability": "ωB97M-V without its VV10 term, in PySCF, with all electrons in x2c-TZVPPall and diffuse functions. The polarisability is the electronic part alone, from the dipole in small static fields."}, "checks_against_measurements": ["On 13 measured peak cross sections of main-group molecules (etchants, CO2 and halides of Si, Ga, Ge and Sn), BEB on Hartree–Fock's levels is off by a mean of 1.54 Å² (20.6%), and it misses the limits that were set beforehand (20% in values, 50% in their differences, and 85% of those with the right sign). Its mean signed error is -9.8%, and its largest is 3.71 Å². Its differences between related molecules are 38% off, and 10 of the 11 that are clearly not zero have the right sign. On those 13, BEB on G₀W₀'s levels is off by 22.7%, and misses the limits too. On 7 more (alcohols, oxides of nitrogen and C2H2), which are too few to judge, the two are off by 12.5% and 20.6%, or 16.1% and 19.5% with a rough value for SiMe4.", "The rates, and the cross sections away from the peak, aren't checked.", "On 240 measured photoelectron bands up to 20 eV, of 50 small closed-shell molecules with no metal (matched in order), G₀W₀ is off by a mean of 0.24 eV (1.6%) and at most 1.0 eV, which passes the limit of 3% that was set beforehand. On 58 measured first bands of closed shells, many with heavy atoms, G₀W₀ is off by a mean of 0.15 eV (1.3%) and at most 0.5 eV, which passes the limit of 3% that was set beforehand. Radicals' aren't checked.", "On 16 measured polarisabilities (of hydrides, halides, three metallocenes and OsO4), ωB97M-V is off by a mean of 0.31 Å³ (3.6%), which passes the limit of 6% that was set beforehand, as do its trends. It had no case like this one, so this counts as unchecked."], "vertical_ionisation_energy_eV": {"ωB97M-V": 10.22, "PBE0-D3(BJ)": 10.01, "r²SCAN-D4": 9.86, "B2GP-PLYP-D3(BJ)": 10.16, "CCSD(T)": 10.27}, "Hartree–Fock_orbitals_[binding_eV,kinetic_eV,electrons]": [[10.4, 21.2, 2, "moved to the ionisation energy"], [12.1, 39.0, 2], [12.3, 28.2, 2], [12.5, 39.8, 2], [12.7, 31.9, 2], [14.5, 31.3, 4], [15.7, 36.8, 2], [16.5, 31.2, 2], [17.5, 32.4, 2], [19.2, 32.7, 2], [23.1, 37.9, 2], [27.6, 39.1, 2], [29.1, 14.3, 2], [36.5, 68.4, 2], [306.1, 435.9, 4], [559.5, 794.4, 2]], "BEB_cross_section_Å²": {"12 eV": 0.283, "15 eV": 1.59, "20 eV": 4.45, "30 eV": 8.64, "50 eV": 12.1, "70 eV": 12.9, "100 eV": 12.5, "200 eV": 9.91, "500 eV": 5.79, "1000 eV": 3.5}, "its_peak": {"eV": 74, "Å²": 12.9}, "BEB_rate_coefficient_for_Maxwellian_electrons_m³_per_s": {"kT = 2 eV": {"value": 2.4e-16, "with_the_methods'_highest_and_lowest_ionisation_energies": [2.3e-16, 2.7e-16]}, "kT = 3 eV": {"value": 2.2e-15, "with_the_methods'_highest_and_lowest_ionisation_energies": [2.2e-15, 2.4e-15]}, "kT = 5 eV": {"value": 1.6e-14, "with_the_methods'_highest_and_lowest_ionisation_energies": [1.5e-14, 1.6e-14]}, "kT = 10 eV": {"value": 8.6e-14, "with_the_methods'_highest_and_lowest_ionisation_energies": [8.6e-14, 8.8e-14]}}, "on_G₀W₀'s_levels": {"G₀W₀_levels_[binding_eV,kinetic_eV,electrons,make-up]": [[10.3, 24.0, 2, "32% Cl 3p, 29% Ge 4s"], [11.0, 46.5, 2, "48% O 2p, 26% Cl 3p"], [11.3, 47.4, 2, "50% O 2p, 20% Cl 3p"], [11.7, 24.3, 2, "77% Cl 3p"], [11.9, 26.9, 2, "68% Cl 3p"], [13.7, 31.8, 4, "44% C 2p, 32% H 1s"], [14.4, 38.3, 2, "39% C 2p, 28% O 2p"], [15.3, 29.6, 2, "35% C 2p"], [16.3, 30.3, 2, "53% C 2p, 22% H 1s"], [17.6, 31.4, 2, "25% O 2p, 23% C 2p"], [20.8, 38.6, 2, "30% C 2s, 27% H 1s"], [24.3, 40.4, 2, "51% C 2s, 25% H 1s"], [24.4, 14.5, 2, "85% Cl 3s"], [30.8, 68.2, 2, "65% O 2s"], [280.1, 435.5, 4, "99% C 1s", "DFT's"], [523.2, 793.8, 2, "100% O 1s", "DFT's"]], "BEB_cross_section_Å²": {"12 eV": 0.429, "15 eV": 2.14, "20 eV": 5.48, "30 eV": 10.1, "50 eV": 13.8, "70 eV": 14.5, "100 eV": 14.0, "200 eV": 10.9, "500 eV": 6.35, "1000 eV": 3.83}, "its_peak": {"eV": 71, "Å²": 14.5}, "BEB_rate_coefficient_for_Maxwellian_electrons_m³_per_s": {"kT = 2 eV": 3.1e-16, "kT = 3 eV": 2.8e-15, "kT = 5 eV": 1.9e-14, "kT = 10 eV": 1e-13}, "agreement": "Its first level, at 10.33 eV, is 1% above ωB97M-V's vertical ionisation energy. Its peak is 12% above that on Hartree–Fock's levels, and its rate at kT = 3 eV is 28% above theirs."}, "in_ωB97M-V": {"dipole_moment_D": 1.25, "mean_polarisability_Å³": 11.1}, "atoms_in_ωB97X-D3(BJ)_Å": "Ge 0.000 0.000 0.000; Cl 1.795 -1.020 -0.789; C 2.737 1.252 2.045; C 2.092 1.832 0.800; O 0.725 1.437 0.709; H 2.759 0.161 1.990; H 3.765 1.611 2.139; H 2.181 1.550 2.937; H 2.633 1.512 -0.095; H 2.098 2.925 0.834", "run_times": ["ωB97X-D3(BJ) relaxations of a neutral species, with its vibrations, and its single points in four functionals and with spin–orbit coupling, and its ions at that structure, its Hartree–Fock orbitals and its dipole in small fields, in PySCF (10 atoms): 821 s on 4 vCPUs (AMD EPYC).", "ωB97X-D3(BJ) single points of a neutral and its cation, with the neutral's Hartree–Fock orbitals and G0W0 levels, in PySCF (10 atoms): 104 s on 4 vCPUs (Intel Xeon)."]}